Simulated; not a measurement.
{"material": "amorphous SiO₂/largely crystalline HfO₂ with an oxide layer of 75% Ta and 25% Ce", "family": "dipole layers between amorphous silica and largely crystalline hafnia", "design": {"dopant": "Ce", "codopant": "Ta", "share": 75}, "added_cations_1e14_per_cm2": {"Ce": 1.81, "Ta": 5.44}, "method": "Learned potentials made this structure. NEP89 quenched the two films, and PET-MAD relaxed them, and then, with every mass set to 25 u, melted the middle of the stack at 5000 K, held it at 3200 K for 4.5 ps, cooled it to 1400 K in 9 ps and then to 100 K, and relaxed it. r²SCAN at 500 eV (PAW, Γ point, dipole correction) then relaxed it for up to 12 steps, towards 0.12 eV/Å. Atoms tagged 0 stayed where the potentials put them, and those tagged 2 moved as one body. The undoped stacks' and crystalline oxides' values were calculated beforehand in the DFT code, with the same PAW files. A threshold shift is the vacuum step of a blank, which is the same stack with a layer of HfO₂, less this stack's.", "check_against_measurements": "This method missed its check: for six elements, differences between mean shifts were 0.32 V off, where 0.25 was allowed and predicting no change gives 0.44. That supports a large change's direction, and not its size. The other quantities are unchecked. No measured shift was compared for Ce.", "limits": "There is no silicon channel, gate metal or fixed charge, and the layer was put at the interface by hand. The potentials have no explicit long-range electrostatics. PET-MAD's energies favour large dipoles more than r²SCAN's do, so it probably exaggerates differences between layers. The slab's free faces can set its gap. The melt's height is fixed by an assumed volume for each oxide, which the added thickness mostly repeats.", "note": "This is one small glass. Its step scatters from glass to glass by 0.6 to 1.2 V, depending on the layer, so only the mean of many is a prediction. A state's shares are as the DFT code divides it among the atoms, and another division would give other shares.", "zero_of_the_shifts": "The blank only adds HfO₂ to HfO₂, which should shift nothing, yet its vacuum step lies 0.26 ± 0.05 V from that of the stack with no layer, for an unknown cause. So the zero of these shifts is unsure by about that much, and those from the blank were mostly more negative than the measured ones.", "threshold_shift_of_all_cells_V": {"mean": -0.377, "standard_error": 0.063, "cells": 125, "mean_from_the_stack_with_no_layer": -0.113}, "r2SCAN": {"vacuum_step_hafnia_less_silica_eV": -1.038, "slab_gap_eV": 1.01, "highest_filled_state_shares": {"Si": 0.0, "O": 0.93, "Hf": 0.07, "Ta": 0.0, "Ce": 0.0}, "lowest_empty_state_shares": {"Si": 0.0, "O": 0.04, "Hf": 0.0, "Ta": 0.0, "Ce": 0.95}, "threshold_shift_V": -1.267, "largest_force_left_eV_per_angstrom": 0.067, "dopants": {"Ce": {"effective_coordination_number": 6.14, "oxygen_bond_angstrom": 2.315, "share_of_its_oxygens_on_Si": 0.33, "share_of_its_oxygens_on_Hf": 0.42}, "Ta": {"effective_coordination_number": 5.2, "oxygen_bond_angstrom": 1.96, "share_of_its_oxygens_on_Si": 0.3, "share_of_its_oxygens_on_Hf": 0.48}}, "Si_O_Si_bridges": 43, "oxygens_on_one_Si": 10, "O_O_bonds": 0}, "structure_from_the_learned_potentials": {"cell_angstrom": [10.5, 10.5, 30.0], "elements": "Si O Si Si Si O O Si O O Si O O O O O Si O Si O O O O Si O Si Si O O O O Si O O O Si Si Si O O O Si Si Si Si O Si O O O O O O Si O O Si O O O O O O O O O Si O O Si O O Hf Hf O O O O Hf O Hf O O O O O O O Hf O O O O Hf Hf O O O Hf Hf O O Hf Hf O O O Hf O O O O O O O Hf Hf O Hf O O O O O O O O Hf O Hf O Hf Hf O O Hf O Hf O Hf O Hf Hf O O O O O O Ta O O O Ce O Ta Ce O O O O O O O O Ta Ta Ta Ta O O", "tags": "000101000001100001110101011000110100001110110110101011000011010011101011212221211122111211212222122122212211221122212211112211121211211221221111111111111111111111111111111", "positions_angstrom": [[4.517, 4.554, 6.408], [3.075, 4.313, 7.101], [4.161, 9.939, 6.425], [5.552, 2.035, 13.03], [8.043, 7.101, 6.491], [4.085, 0.72, 10.459], [4.951, 3.144, 5.752], [3.866, 0.668, 8.906], [1.1, 3.578, 8.768], [8.564, 9.489, 8.857], [5.426, 1.963, 6.768], [7.772, 10.006, 11.259], [9.486, 1.305, 11.973], [9.339, 2.092, 8.496], [1.422, 2.11, 6.661], [8.844, 5.83, 5.894], [1.598, 0.598, 7.241], [3.831, 1.013, 16.575], [3.16, 1.221, 11.692], [6.682, 1.671, 11.93], [9.036, 8.365, 6.553], [3.792, 5.883, 11.572], [6.899, 2.22, 7.334], [1.354, 2.438, 14.812], [2.257, 0.732, 8.72], [2.566, 6.525, 12.398], [8.66, 8.966, 10.402], [7.51, 6.721, 7.988], [4.508, 1.939, 8.122], [8.569, 0.456, 6.599], [1.519, 7.269, 11.39], [0.303, 8.092, 12.095], [5.689, 4.797, 7.515], [5.693, 9.544, 15.853], [2.621, 10.382, 6.206], [6.006, 6.187, 8.287], [9.541, 4.578, 6.61], [8.461, 1.982, 7.115], [9.74, 7.092, 12.839], [5.747, 6.044, 9.877], [10.205, 9.061, 10.949], [9.264, 9.726, 7.389], [5.347, 6.341, 11.424], [2.586, 9.158, 13.479], [1.624, 3.633, 7.215], [0.604, 9.304, 17.329], [7.987, 0.749, 12.229], [5.227, 0.574, 5.954], [3.123, 9.662, 14.945], [0.638, 4.596, 6.35], [1.656, 1.79, 11.43], [5.017, 7.252, 7.566], [7.87, 0.45, 13.804], [3.752, 0.69, 15.012], [9.304, 4.631, 8.243], [4.519, 5.859, 5.417], [5.155, 7.275, 5.94], [0.322, 10.137, 7.434], [0.697, 1.339, 15.745], [4.154, 2.372, 12.287], [6.736, 7.377, 5.556], [3.061, 10.323, 12.488], [4.384, 8.617, 5.519], [4.37, 9.854, 8.065], [5.149, 0.86, 14.144], [10.093, 3.434, 10.776], [0.196, 2.354, 11.88], [8.979, 3.137, 6.093], [3.274, 7.723, 13.268], [10.008, 3.449, 9.128], [6.201, 5.478, 12.571], [0.981, 8.976, 13.32], [3.621, 3.086, 23.063], [1.949, 1.826, 20.305], [8.864, 1.675, 22.578], [3.623, 1.714, 24.537], [1.873, 4.204, 22.761], [0.277, 8.155, 20.981], [0.122, 3.089, 23.058], [5.936, 6.705, 15.394], [5.326, 10.353, 20.739], [9.359, 10.151, 19.397], [5.369, 1.675, 22.577], [3.618, 6.974, 24.508], [6.438, 1.572, 16.549], [5.973, 10.407, 18.625], [6.486, 8.502, 20.502], [1.876, 9.461, 22.749], [4.825, 7.341, 19.668], [4.057, 1.067, 19.65], [7.121, 4.534, 24.581], [0.113, 2.502, 20.904], [3.618, 4.532, 24.583], [0.124, 8.344, 23.029], [5.369, 5.682, 24.147], [8.87, 4.201, 22.766], [1.573, 5.421, 17.676], [3.627, 9.77, 24.567], [8.874, 0.419, 24.155], [8.283, 5.311, 20.084], [5.369, 4.202, 22.771], [0.123, 4.534, 24.576], [7.124, 8.34, 23.033], [4.607, 4.322, 19.558], [0.12, 6.974, 24.501], [5.367, 6.929, 22.555], [3.467, 3.217, 20.866], [1.279, 7.371, 17.006], [5.378, 9.458, 22.752], [1.873, 6.934, 22.551], [9.232, 4.032, 15.936], [2.731, 1.744, 14.312], [7.118, 1.716, 24.538], [0.125, 9.772, 24.567], [0.123, 1.715, 24.528], [7.664, 9.056, 18.942], [3.625, 8.341, 23.031], [7.118, 6.974, 24.51], [8.741, 1.722, 20.423], [10.261, 5.316, 20.441], [10.133, 6.757, 16.031], [6.137, 5.626, 20.024], [8.865, 6.93, 22.552], [7.128, 9.771, 24.572], [1.635, 3.845, 15.551], [3.494, 3.273, 17.968], [8.852, 2.052, 18.38], [1.873, 5.682, 24.14], [1.472, 7.582, 18.974], [7.118, 3.088, 23.064], [4.435, 5.647, 17.875], [4.712, 7.923, 16.502], [8.871, 5.682, 24.142], [8.694, 1.513, 15.942], [3.962, 8.689, 20.912], [5.376, 0.42, 24.156], [1.877, 1.678, 22.576], [10.111, 0.624, 17.223], [8.873, 9.459, 22.75], [1.876, 0.42, 24.153], [6.697, 4.393, 16.243], [1.354, 6.412, 20.576], [0.786, 9.449, 19.48], [8.272, 4.644, 18.246], [0.442, 2.906, 13.441], [7.645, 8.491, 14.125], [5.871, 7.755, 12.009], [6.223, 3.157, 13.934], [3.388, 5.931, 20.253], [7.243, 0.034, 15.534], [8.307, 9.675, 16.89], [6.334, 7.701, 17.841], [7.704, 3.387, 20.773], [10.3, 5.253, 14.371], [4.181, 4.645, 15.097], [4.996, 1.472, 18.015], [7.939, 6.412, 16.798], [1.659, 5.583, 13.332], [7.201, 0.48, 20.775], [3.88, 8.361, 18.211], [8.169, 7.523, 10.917], [5.961, 2.963, 18.651], [2.937, 6.877, 16.019], [1.959, 10.444, 20.613], [0.966, 1.134, 18.631], [7.973, 3.04, 16.931], [7.625, 7.231, 12.861], [3.065, 4.763, 16.787], [5.934, 4.94, 14.559], [8.546, 7.206, 18.935], [8.029, 5.739, 14.205]]}, "structure_after_r2SCAN": {"cell_angstrom": [10.5, 10.5, 30.0], "elements": "Si O Si Si Si O O Si O O Si O O O O O Si O Si O O O O Si O Si Si O O O O Si O O O Si Si Si O O O Si Si Si Si O Si O O O O O O Si O O Si O O O O O O O O O Si O O Si O O Hf Hf O O O O Hf O Hf O O O O O O O Hf O O O O Hf Hf O O O Hf Hf O O Hf Hf O O O Hf O O O O O O O Hf Hf O Hf O O O O O O O O Hf O Hf O Hf Hf O O Hf O Hf O Hf O Hf Hf O O O O O O Ta O O O Ce O Ta Ce O O O O O O O O Ta Ta Ta Ta O O", "tags": "000101000001100001110101011000110100001110110110101011000011010011101011212221211122111211212222122122212211221122212211112211121211211221221111111111111111111111111111111", "positions_angstrom": [[4.517, 4.554, 6.408], [3.075, 4.313, 7.101], [4.161, 9.939, 6.425], [5.429, 2.247, 12.908], [8.043, 7.101, 6.491], [4.048, 0.725, 10.466], [4.951, 3.144, 5.752], [3.866, 0.668, 8.906], [1.1, 3.578, 8.768], [8.564, 9.489, 8.857], [5.426, 1.963, 6.768], [7.594, 10.25, 11.122], [9.396, 1.454, 11.882], [9.339, 2.092, 8.496], [1.422, 2.11, 6.661], [8.844, 5.83, 5.894], [1.598, 0.598, 7.241], [3.754, 1.271, 16.477], [3.064, 1.322, 11.617], [6.604, 1.968, 11.824], [9.036, 8.365, 6.553], [3.621, 6.121, 11.446], [6.899, 2.22, 7.334], [1.282, 2.628, 14.726], [2.257, 0.732, 8.72], [2.416, 6.712, 12.346], [8.543, 9.14, 10.43], [7.51, 6.721, 7.988], [4.508, 1.939, 8.122], [8.569, 0.456, 6.599], [1.337, 7.495, 11.403], [0.148, 8.29, 12.179], [5.689, 4.797, 7.515], [5.586, 9.81, 15.783], [2.621, 10.382, 6.206], [6.006, 6.187, 8.287], [9.541, 4.578, 6.61], [8.461, 1.982, 7.115], [9.576, 7.28, 12.879], [5.698, 6.112, 9.87], [10.029, 9.303, 11.092], [9.264, 9.726, 7.389], [5.191, 6.533, 11.351], [2.47, 9.314, 13.489], [1.624, 3.633, 7.215], [0.449, 9.56, 17.197], [7.865, 0.983, 12.1], [5.227, 0.574, 5.954], [3.076, 9.855, 14.917], [0.638, 4.596, 6.35], [1.561, 1.886, 11.337], [5.017, 7.252, 7.566], [7.753, 0.694, 13.67], [3.693, 0.899, 14.925], [9.304, 4.631, 8.243], [4.519, 5.859, 5.417], [5.155, 7.275, 5.94], [0.322, 10.137, 7.434], [0.602, 1.489, 15.584], [4.028, 2.528, 12.147], [6.736, 7.377, 5.556], [2.884, 10.466, 12.467], [4.384, 8.617, 5.519], [4.37, 9.854, 8.065], [5.055, 1.039, 13.999], [10.043, 3.57, 10.754], [0.132, 2.472, 11.831], [8.979, 3.137, 6.093], [3.148, 7.882, 13.237], [10.008, 3.449, 9.128], [6.009, 5.692, 12.528], [0.858, 9.116, 13.425], [3.571, 3.457, 22.906], [1.888, 2.171, 20.136], [8.814, 2.046, 22.42], [3.573, 2.085, 24.38], [1.824, 4.575, 22.604], [0.232, 8.5, 20.816], [0.072, 3.46, 22.901], [5.747, 6.971, 15.248], [5.297, 10.711, 20.622], [9.284, 10.458, 19.259], [5.32, 2.046, 22.42], [3.569, 7.345, 24.351], [6.326, 1.83, 16.382], [5.962, 10.744, 18.522], [6.462, 8.837, 20.378], [1.826, 9.832, 22.592], [4.785, 7.678, 19.588], [4.03, 1.424, 19.544], [7.072, 4.905, 24.424], [0.064, 2.844, 20.741], [3.568, 4.903, 24.426], [0.075, 8.715, 22.872], [5.32, 6.053, 23.99], [8.82, 4.572, 22.609], [1.383, 5.682, 17.569], [3.578, 10.141, 24.41], [8.824, 0.79, 23.998], [8.239, 5.599, 19.952], [5.32, 4.573, 22.614], [0.074, 4.905, 24.419], [7.074, 8.712, 22.876], [4.549, 4.656, 19.407], [0.071, 7.345, 24.344], [5.317, 7.3, 22.398], [3.412, 3.572, 20.712], [1.052, 7.62, 16.898], [5.329, 9.83, 22.595], [1.824, 7.305, 22.394], [9.059, 4.238, 15.772], [2.674, 1.961, 14.233], [7.069, 2.087, 24.381], [0.076, 10.142, 24.41], [0.074, 2.086, 24.371], [7.615, 9.333, 18.791], [3.576, 8.712, 22.874], [7.069, 7.345, 24.352], [8.704, 2.019, 20.298], [10.225, 5.659, 20.277], [9.929, 6.945, 15.907], [6.096, 5.941, 19.848], [8.816, 7.301, 22.395], [7.078, 10.142, 24.415], [1.491, 4.032, 15.491], [3.368, 3.569, 17.882], [8.733, 2.33, 18.248], [1.823, 6.053, 23.983], [1.465, 7.911, 18.822], [7.069, 3.459, 22.907], [4.304, 5.942, 17.714], [4.552, 8.204, 16.386], [8.821, 6.053, 23.985], [8.57, 1.758, 15.819], [3.916, 9.044, 20.775], [5.327, 0.791, 23.999], [1.828, 2.048, 22.418], [10.001, 0.896, 17.098], [8.824, 9.83, 22.593], [1.827, 0.791, 23.996], [6.553, 4.665, 16.142], [1.315, 6.756, 20.434], [0.746, 9.772, 19.33], [8.187, 4.927, 18.096], [0.372, 3.065, 13.359], [7.501, 8.766, 14.073], [5.702, 7.959, 11.923], [6.0, 3.388, 13.856], [3.35, 6.256, 20.118], [7.152, 0.25, 15.398], [8.211, 9.918, 16.765], [6.262, 7.979, 17.695], [7.66, 3.706, 20.607], [10.126, 5.403, 14.298], [3.979, 4.925, 15.009], [4.929, 1.754, 17.891], [7.767, 6.65, 16.698], [1.528, 5.739, 13.265], [7.154, 0.835, 20.704], [3.88, 8.706, 18.126], [8.03, 7.71, 10.951], [5.923, 3.29, 18.402], [2.724, 7.188, 15.951], [1.919, 10.794, 20.439], [0.868, 1.451, 18.47], [7.788, 3.257, 16.842], [7.431, 7.455, 12.856], [2.894, 5.034, 16.701], [5.74, 5.174, 14.484], [8.493, 7.482, 18.74], [7.835, 5.953, 14.136]]}, "run_times": ["melt and quench of 2 cells with the learned potential PET-MAD, 64 runs (171 atoms): 2,213 to 5,624 s each on 4 vCPUs (AMD EPYC, Intel Xeon).", "r²SCAN relaxation, 128 runs (171 atoms): 453 to 12,162 s each on 16 vCPUs (AMD EPYC, Intel Xeon).", "HSE06 single point, 4 runs (171 atoms): 829 to 1,451 s each on 16 vCPUs (Intel Xeon)."]}